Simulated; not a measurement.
{"material": "amorphous SiO₂/largely crystalline HfO₂ with an oxide layer of 75% Dy and 25% Tl", "family": "dipole layers between amorphous silica and largely crystalline hafnia", "design": {"dopant": "Tl", "codopant": "Dy", "share": 75}, "added_cations_1e14_per_cm2": {"Dy": 5.44, "Tl": 1.81}, "method": "Learned potentials made this structure. NEP89 quenched the two films, and PET-MAD relaxed them, and then, with every mass set to 25 u, melted the middle of the stack at 5000 K, held it at 3200 K for 4.5 ps, cooled it to 1400 K in 9 ps and then to 100 K, and relaxed it. r²SCAN in our DFT code at 500 eV (PAW, Γ point, dipole correction) then relaxed it for up to 12 steps, towards 0.12 eV/Å. Atoms tagged 0 stayed where the potentials put them, and those tagged 2 moved as one body. The undoped stacks' and crystalline oxides' values were calculated beforehand in our DFT code, with the same PAW files. A threshold shift is the vacuum step of a blank, which is the same stack with a layer of HfO₂, less this stack's. The learned potential is poor for open 4f shells, so it melted Y in place of Dy, and only the DFT relaxation tells the two apart. There Dy is trivalent, with its 4f electrons held in the core, so their levels are left out of the gap.", "check_against_measurements": "This method missed its check: for six elements, differences between mean shifts were 0.32 V off, where 0.25 was allowed and predicting no change gives 0.44. That supports a large change's direction, and not its size. The other quantities are unchecked. Measured with Dy alone, in other stacks: about −0.25 V from a 1 nm cap, of which an unknown share reached the interface (Van Elshocht et al., Journal of Vacuum Science and Technology B 27, 209, 2009). No measured shift was compared for Tl.", "limits": "There is no silicon channel, gate metal or fixed charge, and the layer was put at the interface by hand. The potentials have no explicit long-range electrostatics. PET-MAD's energies favour large dipoles more than r²SCAN's do, so it probably exaggerates differences between layers. The slab's free faces can set its gap. The melt's height is fixed by an assumed volume for each oxide, which the added thickness mostly repeats.", "note": "This is one small glass. Its step scatters from glass to glass by 0.6 to 1.2 V, depending on the layer, so only the mean of many is a prediction. A state's shares are as our DFT code divides it among the atoms, and another division would give other shares.", "caution": "Some of these results are doubtful; see the notes after them.", "zero_of_the_shifts": "The blank only adds HfO₂ to HfO₂, which should shift nothing, yet its vacuum step lies 0.26 ± 0.05 V from that of the stack with no layer, for an unknown cause. So the zero of these shifts is unsure by about that much, and those from the blank were mostly more negative than the measured ones.", "threshold_shift_of_all_cells_V": {"mean": -0.504, "standard_error": 0.078, "cells": 124, "mean_from_the_stack_with_no_layer": -0.222}, "r2SCAN": {"vacuum_step_hafnia_less_silica_eV": -1.304, "slab_gap_eV": 3.662, "highest_filled_state_shares": {"O": 0.94, "Si": 0.01, "Hf": 0.01, "Dy": 0.04, "Tl": 0.01}, "lowest_empty_state_shares": {"O": 0.4, "Si": 0.0, "Hf": 0.6, "Dy": 0.0, "Tl": 0.0}, "threshold_shift_V": -0.065, "largest_force_left_eV_per_angstrom": 0.118, "dopants": {"Dy": {"effective_coordination_number": 4.89, "oxygen_bond_angstrom": 2.244, "share_of_its_oxygens_on_Si": 0.61, "share_of_its_oxygens_on_Hf": 0.39}, "Tl": {"effective_coordination_number": 3.94, "oxygen_bond_angstrom": 2.666, "share_of_its_oxygens_on_Si": 0.44, "share_of_its_oxygens_on_Hf": 0.67}}, "Si_O_Si_bridges": 41, "oxygens_on_one_Si": 14, "O_O_bonds": 0}, "structure_from_the_learned_potentials": {"cell_angstrom": [10.5, 10.5, 29.0], "elements": "O O Si O O O O Si Si O O Si O O O Si O O Si Si Si O O Si O O O Si O O Si Si O O O O O Si Si O O O Si Si O O Si O O Si O O O O O O O O O Si O Si Si O O O O Si Si O O Si Hf O O O Hf Hf O O O Hf O Hf O Hf Hf O O Hf Hf O O O O Hf O O O O Hf Hf O Hf Hf O O O O O O O O O Hf Hf Hf Hf O O O O O Hf O O Hf O O O O Hf O O O Hf Hf O O O Hf O O O Dy Dy Dy O O O Dy O O Tl O O Tl O Dy O Dy O", "tags": "100010111010110001101101111100110011101101010001000101011110010100001000112212121111212222222122211212122112112211121222122111111112122211221221111111111111111111", "positions_angstrom": [[5.736, 3.438, 17.989], [0.514, 7.755, 7.901], [7.578, 5.099, 5.939], [5.448, 2.96, 7.293], [0.862, 2.214, 12.605], [6.96, 9.418, 5.722], [5.59, 0.565, 17.803], [9.988, 5.851, 14.056], [2.952, 0.387, 9.416], [1.35, 4.02, 5.355], [3.023, 0.12, 18.194], [0.034, 3.964, 6.339], [8.808, 3.068, 12.52], [3.961, 10.271, 10.558], [3.249, 5.728, 5.585], [6.077, 6.374, 8.193], [7.47, 6.648, 5.365], [9.626, 8.251, 11.441], [1.062, 0.975, 11.559], [3.808, 7.034, 6.349], [4.935, 5.009, 10.631], [5.428, 4.353, 12.034], [5.039, 7.69, 5.52], [10.11, 2.974, 13.391], [1.105, 6.364, 11.734], [7.43, 1.961, 9.996], [9.143, 5.69, 15.462], [4.874, 3.542, 13.444], [6.71, 7.757, 7.626], [0.316, 5.029, 7.531], [7.873, 0.693, 9.156], [3.232, 9.413, 11.741], [4.504, 6.445, 7.723], [2.979, 3.756, 7.426], [9.779, 2.231, 14.809], [3.832, 8.812, 13.066], [9.929, 6.22, 9.776], [4.164, 3.02, 8.25], [10.048, 6.696, 11.34], [0.266, 4.395, 13.964], [4.05, 3.232, 5.102], [2.003, 6.146, 9.264], [5.555, 2.891, 5.687], [5.648, 0.104, 16.149], [9.461, 0.794, 8.533], [3.743, 1.508, 8.659], [9.966, 0.881, 7.003], [7.946, 9.93, 10.236], [0.534, 10.145, 6.691], [2.902, 4.169, 5.835], [2.411, 9.718, 8.43], [5.992, 5.973, 9.787], [6.595, 4.036, 5.175], [3.258, 3.367, 13.777], [0.008, 2.388, 6.727], [10.171, 0.28, 11.272], [3.731, 5.969, 11.163], [5.458, 2.074, 13.175], [2.469, 8.283, 10.85], [0.559, 6.25, 8.542], [9.084, 4.483, 5.773], [8.979, 9.716, 11.475], [1.488, 8.949, 7.345], [4.447, 3.847, 9.616], [8.576, 0.774, 6.193], [6.12, 1.372, 5.512], [6.996, 5.216, 7.474], [7.029, 0.372, 6.448], [2.367, 6.679, 10.753], [2.605, 8.134, 6.459], [6.599, 0.377, 8.072], [6.583, 7.89, 6.002], [2.022, 1.986, 18.246], [3.151, 3.964, 18.124], [6.572, 5.484, 23.89], [1.653, 0.236, 22.084], [4.562, 3.796, 19.64], [2.764, 8.983, 22.366], [8.498, 2.003, 20.162], [9.429, 3.734, 21.885], [0.588, 3.446, 18.633], [10.101, 7.373, 16.514], [8.196, 0.189, 18.259], [1.707, 5.463, 18.693], [4.129, 1.986, 23.854], [1.755, 8.977, 18.578], [0.177, 0.232, 23.471], [4.183, 0.236, 21.89], [9.378, 1.985, 23.845], [2.766, 1.985, 22.375], [8.014, 5.483, 22.362], [9.376, 5.488, 23.841], [6.573, 8.979, 23.89], [3.112, 1.999, 20.052], [1.32, 1.984, 23.898], [5.428, 0.23, 23.475], [4.18, 3.733, 21.891], [3.133, 9.063, 20.256], [2.154, 0.041, 12.34], [6.899, 3.731, 22.083], [4.401, 7.207, 19.814], [5.427, 7.231, 23.468], [4.207, 0.296, 15.44], [5.427, 3.732, 23.476], [8.015, 1.983, 22.368], [0.236, 5.455, 20.096], [2.96, 7.214, 18.422], [1.65, 3.734, 22.084], [8.241, 5.476, 20.24], [5.478, 5.603, 19.547], [9.427, 7.232, 21.879], [6.9, 0.232, 22.08], [1.815, 2.48, 16.28], [1.153, 5.334, 16.69], [7.01, 2.002, 18.4], [0.175, 3.733, 23.473], [7.274, 8.922, 17.927], [2.764, 5.485, 22.368], [1.319, 5.486, 23.892], [9.431, 0.237, 21.883], [0.421, 7.14, 18.37], [4.178, 7.231, 21.884], [6.572, 1.98, 23.894], [4.458, 0.199, 19.634], [5.591, 8.815, 19.264], [0.264, 8.957, 19.972], [9.513, 0.083, 19.797], [5.72, 1.884, 19.985], [6.03, 9.0, 16.375], [3.441, 6.656, 15.156], [8.874, 8.892, 16.264], [0.175, 7.233, 23.465], [8.41, 7.241, 18.069], [1.646, 7.234, 22.073], [4.13, 8.981, 23.84], [8.014, 8.982, 22.36], [9.402, 3.895, 19.778], [3.044, 5.415, 20.295], [6.898, 7.233, 22.073], [1.321, 8.98, 23.89], [9.489, 7.172, 19.822], [9.379, 8.984, 23.836], [4.128, 5.486, 23.846], [0.542, 0.65, 18.636], [2.284, 8.381, 14.73], [10.23, 3.694, 16.423], [9.176, 0.061, 14.927], [8.264, 10.231, 12.846], [1.739, 1.231, 10.126], [9.251, 6.03, 12.606], [3.213, 4.639, 15.681], [1.252, 8.64, 16.657], [8.522, 3.46, 17.937], [6.558, 5.435, 16.921], [0.368, 7.161, 14.483], [7.019, 0.859, 15.696], [5.648, 7.091, 14.021], [0.865, 10.343, 14.634], [2.497, 1.294, 14.504], [8.236, 8.925, 20.18], [7.222, 1.734, 12.093], [5.315, 4.392, 14.748]]}, "structure_after_r2SCAN": {"cell_angstrom": [10.5, 10.5, 29.0], "elements": "O O Si O O O O Si Si O O Si O O O Si O O Si Si Si O O Si O O O Si O O Si Si O O O O O Si Si O O O Si Si O O Si O O Si O O O O O O O O O Si O Si Si O O O O Si Si O O Si Hf O O O Hf Hf O O O Hf O Hf O Hf Hf O O Hf Hf O O O O Hf O O O O Hf Hf O Hf Hf O O O O O O O O O Hf Hf Hf Hf O O O O O Hf O O Hf O O O O Hf O O O Hf Hf O O O Hf O O O Dy Dy Dy O O O Dy O O Tl O O Tl O Dy O Dy O", "tags": "100010111010110001101101111100110011101101010001000101011110010100001000112212121111212222222122211212122112112211121222122111111112122211221221111111111111111111", "positions_angstrom": [[6.128, 3.15, 17.871], [0.514, 7.755, 7.901], [7.578, 5.099, 5.939], [5.448, 2.96, 7.293], [0.893, 1.954, 12.561], [6.96, 9.418, 5.722], [5.878, 0.332, 17.695], [10.112, 5.564, 13.989], [3.019, 0.345, 9.399], [1.35, 4.02, 5.355], [3.334, -0.194, 18.076], [0.034, 3.964, 6.339], [8.84, 2.806, 12.554], [4.101, 10.178, 10.444], [3.249, 5.728, 5.585], [6.077, 6.374, 8.193], [7.47, 6.648, 5.365], [9.394, 7.995, 11.421], [1.176, 0.738, 11.549], [3.808, 7.034, 6.349], [4.968, 4.977, 10.618], [5.488, 4.286, 11.986], [5.039, 7.69, 5.52], [10.177, 2.702, 13.369], [1.117, 6.347, 11.686], [7.439, 1.965, 10.001], [9.353, 5.393, 15.433], [4.952, 3.385, 13.314], [6.71, 7.757, 7.626], [0.316, 5.029, 7.531], [7.881, 0.708, 9.15], [3.439, 9.314, 11.656], [4.504, 6.445, 7.723], [2.979, 3.756, 7.426], [9.938, 1.964, 14.797], [4.094, 8.706, 12.949], [9.936, 6.104, 9.746], [4.164, 3.02, 8.25], [10.027, 6.522, 11.319], [0.387, 4.119, 13.866], [4.05, 3.232, 5.102], [2.018, 6.141, 9.228], [5.555, 2.891, 5.687], [5.955, -0.134, 16.061], [9.461, 0.794, 8.533], [3.743, 1.508, 8.659], [9.966, 0.881, 7.003], [7.97, 9.976, 10.283], [0.534, 10.145, 6.691], [2.902, 4.169, 5.835], [2.411, 9.718, 8.43], [5.997, 5.974, 9.786], [6.595, 4.036, 5.175], [3.341, 3.248, 13.668], [0.008, 2.388, 6.727], [10.418, -0.163, 11.214], [3.733, 5.887, 11.166], [5.415, 1.882, 12.985], [2.56, 8.223, 10.833], [0.559, 6.25, 8.542], [9.084, 4.483, 5.773], [9.036, 9.547, 11.445], [1.488, 8.949, 7.345], [4.456, 3.841, 9.601], [8.576, 0.774, 6.193], [6.12, 1.372, 5.512], [6.996, 5.216, 7.474], [7.029, 0.372, 6.448], [2.397, 6.628, 10.719], [2.605, 8.134, 6.459], [6.599, 0.377, 8.072], [6.583, 7.89, 6.002], [2.386, 1.692, 18.093], [3.524, 3.686, 17.953], [7.011, 5.162, 23.758], [2.092, -0.086, 21.952], [4.945, 3.497, 19.49], [3.203, 8.661, 22.234], [8.883, 1.688, 20.052], [9.869, 3.412, 21.753], [0.993, 3.2, 18.515], [10.42, 7.02, 16.451], [8.52, -0.132, 18.135], [2.076, 5.141, 18.591], [4.569, 1.664, 23.722], [2.171, 8.6, 18.414], [0.616, -0.09, 23.339], [4.622, -0.086, 21.758], [9.817, 1.663, 23.713], [3.206, 1.663, 22.242], [8.453, 5.161, 22.23], [9.816, 5.166, 23.709], [7.012, 8.657, 23.758], [3.505, 1.704, 19.895], [1.76, 1.662, 23.766], [5.867, -0.092, 23.343], [4.619, 3.411, 21.758], [3.533, 8.73, 20.118], [2.384, -0.074, 12.296], [7.338, 3.409, 21.951], [4.807, 6.906, 19.674], [5.866, 6.909, 23.336], [4.53, 0.104, 15.347], [5.867, 3.41, 23.344], [8.455, 1.661, 22.236], [0.632, 5.152, 20.003], [3.368, 6.884, 18.259], [2.089, 3.412, 21.952], [8.65, 5.159, 20.118], [5.871, 5.3, 19.429], [9.866, 6.91, 21.747], [7.339, -0.09, 21.948], [2.096, 2.214, 16.148], [1.408, 5.102, 16.568], [7.377, 1.701, 18.295], [0.614, 3.411, 23.341], [7.661, 8.58, 17.773], [3.203, 5.163, 22.236], [1.758, 5.164, 23.76], [9.87, -0.085, 21.751], [0.826, 6.832, 18.282], [4.617, 6.909, 21.752], [7.012, 1.658, 23.762], [4.821, -0.097, 19.494], [5.972, 8.516, 19.119], [0.669, 8.7, 19.778], [9.885, -0.208, 19.654], [6.108, 1.582, 19.88], [6.352, 8.763, 16.273], [3.627, 6.461, 14.926], [9.19, 8.571, 16.17], [0.614, 6.911, 23.333], [8.801, 6.889, 17.95], [2.086, 6.912, 21.941], [4.569, 8.659, 23.708], [8.453, 8.66, 22.228], [9.803, 3.581, 19.664], [3.437, 5.103, 20.156], [7.337, 6.911, 21.941], [1.761, 8.658, 23.758], [9.879, 6.864, 19.704], [9.818, 8.662, 23.704], [4.567, 5.164, 23.714], [0.827, 0.51, 18.5], [2.387, 8.134, 14.481], [10.549, 3.388, 16.352], [9.423, -0.206, 14.871], [8.429, 10.097, 12.844], [1.814, 1.147, 10.144], [9.32, 5.748, 12.57], [3.42, 4.464, 15.554], [1.572, 8.311, 16.501], [8.902, 3.141, 17.846], [6.816, 5.152, 16.719], [0.52, 6.872, 14.358], [7.319, 0.629, 15.6], [5.817, 6.951, 13.923], [1.129, 10.137, 14.549], [2.839, 1.071, 14.383], [8.643, 8.598, 20.051], [7.271, 1.475, 12.068], [5.481, 4.114, 14.657]]}, "notes_on_the_results": {"known_limit": "Where our DFT code holds a lanthanide's 4f shell in the core, it uses pslibrary's PAW files with an added f projector. That projector was set by agreement with VASP, so a repeat in VASP isn't wholly independent. "}, "run_times": ["melt and quench of 2 cells with the learned potential PET-MAD, 64 runs (162 atoms): 2,609 to 7,715 s each on 4 vCPUs (AMD EPYC, Intel Xeon).", "r²SCAN relaxation in our DFT code, 124 runs (162 atoms): 99 to 851 s each on 16 vCPUs (AMD EPYC, Intel Xeon).", "HSE06 single point in our DFT code, 4 runs (162 atoms): 441 to 795 s each on 16 vCPUs (AMD EPYC, Intel Xeon)."]}